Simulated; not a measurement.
{"formula": "MgCdTe2", "space_group": "Pmn2_1", "property": "spin–orbit splittings at the band edges", "method": {"name": "r²SCAN with spin–orbit coupling", "program": "dft", "known_error": "In our tests on 11 semiconductors with no atom heavier than tellurium, r²SCAN's split-off energies were typically 5% under the measured ones (in Carrier and Wei, arXiv:cond-mat/0403409), while its gaps are usually too narrow, and its spin splittings have had only one test against measurement (Sakano et al., arXiv:1205.3005)."}, "notes": ["The bands, and so the gap, were made self-consistent with spin–orbit coupling, with no atom moved.", "The remaining notes are on the crystal's structure and ground state.", "The gap in r²SCAN+rVV10 is typically 20 to 30% too narrow, by our tests.", "With spin–orbit coupling a gap in r²SCAN+rVV10 is usually too narrow, so it needn't be nearer the real one than the gap without."], "structure": {"cell": {"a": 4.587, "b": 7.908, "c": 7.498}, "sites": [["Mg", "2a", 0, 0.0815, 0], ["Cd", "2a", 0, 0.4142, 0.4996], ["Te", "2a", 0, 0.0777, 0.372], ["Te", "2a", 0, 0.4134, 0.8768]], "relaxed_in": "r²SCAN+rVV10", "starting_structure": "a calculated one from the Alexandria database"}, "values": {"r²SCAN_gap_without_the_coupling_eV": 2.06, "r²SCAN_gap_with_the_coupling_eV": 1.83, "valence_top_at": "Γ", "conduction_bottom_at": "Γ", "valence_spin_splitting_meV": 0, "valence_spin_splitting_coefficient_α_eV_Å": "under 0.05", "conduction_spin_splitting_meV": 0, "conduction_spin_splitting_coefficient_α_eV_Å": 0.09}, "ground_state": {"method": "r²SCAN+rVV10", "program": "dft", "energy_above_hull_meV_per_atom": 3, "magnetic_order": "none"}, "notes_on_the_results": {"notes": ["Without the coupling, the valence edge at Γ has three levels within 130 meV. With it, the second pair of levels there lies 70 meV lower than the first, and the third 680 meV lower. The closest fit to one threefold level has a split-off energy of 639 meV. That doesn't count as a value, since without the coupling another level lies 615 meV lower, and the coupling here may be strong enough to mingle the two.", "Without the coupling, the conduction edge isn't a threefold level that lies clear of the other bands, so it gets no split-off energy.", "Spins at the valence edge: the band's two branches lie within 1 meV of each other. Near Γ they have no splitting that is linear in k, or one with a coefficient under 0.05 eV Å.", "Spins at the conduction edge: the band's two branches lie within 1 meV of each other. Near Γ they part by 2αk, with a linear coefficient α of 0.09 eV Å along [0 1 0], 0.05 along [1 0 0], and next to nothing at right angles to both. The spins turn the opposite way to k as k goes round the point, in Dresselhaus's pattern. Their component along any one axis makes up at most 75% of their squared length, with each direction of k weighted by its splitting squared. By the same measure, Rashba's pattern makes up 6%."]}, "run_times": {"this_property": ["r²SCAN single point, 2 runs (8 atoms): 7 s (45 k-points) and 14 s (144 k-points) on 4 vCPUs (AMD EPYC).", "r²SCAN single point with band energies, 2 runs (8 atoms, 45 k-points): 6 s (bands at 4 k-points) and 11 s (bands at 48 k-points) on 4 vCPUs (AMD EPYC).", "r²SCAN+SOC single point with band energies (8 atoms, 45 k-points, with a search for the band edges over many further k-points): 40 s on 16 vCPUs (AMD EPYC).", "Together these used 13 vCPU-minutes."]}}